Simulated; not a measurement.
{"formula": "K3Ce3MnS8", "space_group": "R-3m", "property": "electric field gradients and quadrupole couplings", "method": {"name": "r²SCAN+rVV10", "program": "dft", "known_error": "In our tests on 74 crystals, none a known magnet or with a U, 83 quadrupole couplings lay typically 10% from the measured ones, but small ones can be far off, and in four salts with nearly degenerate d orbitals Fe's Mössbauer splittings were mostly 1.6 to 3 times too large."}, "notes": ["The gradients are for atoms at rest. Vzz is the tensor's principal value of largest size. A coupling is the size of eQVzz/h, for the isotope's tabulated quadrupole moment Q (Stone, IAEA, INDC(NDS)-0833, 2021). A site's number counts its element's sites in the structure's order.", "Spin–orbit coupling is left out, which can move the gradients at and beside Ce. In our tests it moved some heavy elements' by next to nothing, and Bi's in Bi₂Se₃ by over half.", "The gradients are those of the magnetic state, whose order, uneven filling of the orbitals or slight distortion can give a site a gradient or an asymmetry that the structure's symmetry forbids. Where it makes a site's atoms differ, the largest is given. An NQR line leaves out the hyperfine field of that order, which would split it.", "The remaining notes are on the crystal's structure and ground state.", "r²SCAN leaves the 4f electron of trivalent Ce at the Fermi level, which can make an insulator a metal. A partly filled 4f shell has several states in r²SCAN, and a calculation can end in one that is up to 0.1 eV per atom above the lowest.", "Without a U, r²SCAN+rVV10 can turn an insulating sulfide or selenide with moments into a metal, as r²SCAN did GaV₄S₈ in our tests, though most such metals had no gap in HSE06 either.", "r²SCAN+rVV10 can give a metal moments that are too large, or that the real one lacks, and can choose the wrong order."], "caution": "Some of these results are doubtful; see the notes after them.", "structure": {"cell": {"a": 8.059, "c": 21.978}, "sites": [["K", "9d", 0.5, 0, 0.5], ["Ce", "9e", 0.5, 0, 0], ["Mn", "3a", 0, 0, 0], ["S", "6c", 0, 0, 0.2634], ["S", "18h", 0.1621, 0.8379, 0.0646]], "relaxed_in": "r²SCAN+rVV10", "starting_structure": "a calculated one from the Alexandria database"}, "values": {"sites": {"K": {"Vzz_1e21_V_per_m2": -1.8, "asymmetry": 0.33, "isotope": "39K", "quadrupole_coupling_size_MHz": 2.63, "highest_NQR_line_MHz": 1.34}, "Ce": {"Vzz_1e21_V_per_m2": null}, "Mn": {"Vzz_1e21_V_per_m2": 1.26, "asymmetry": 0.01, "Vzz_axis": "along c", "isotope": "55Mn", "quadrupole_coupling_size_MHz": 10.1, "highest_NQR_line_MHz": 3.02}, "S1": {"Vzz_1e21_V_per_m2": 0.58, "asymmetry": 0.01, "isotope": "33S", "quadrupole_coupling_size_MHz": 0.968, "highest_NQR_line_MHz": 0.484}, "S2": {"Vzz_1e21_V_per_m2": 1.7, "asymmetry": 0.6, "isotope": "33S", "quadrupole_coupling_size_MHz": 2.86, "highest_NQR_line_MHz": 1.51}}}, "ground_state": {"method": "r²SCAN+rVV10", "program": "dft", "energy_above_hull_meV_per_atom": 69, "magnetic_order": "ferromagnetic", "kind_of_order_is_decided_in_this_method": false}, "notes_on_the_results": {"notes": ["In 10²¹ V/m², Vzz comes out as +7.77 (asymmetry 0.60) at Ce. That isn't given as a value, since the f shell may be partly filled, and this calculation can't be relied on for which of its orbitals are filled.", "By Löwdin's projections, Mn's d orbitals hold 5.30 electrons, and dxy + dx²−y² − (dxz + dyz)/2 − dz² is +0.04, with z along the axis of Vzz. These counts move charge from anions to cations, so they compare only between sites with like neighbours, and to about 0.03 electron. A positive imbalance makes Vzz more positive, but uneven p orbitals, which aren't counted, often outweigh it.", "At K, S1 and S2, a coarser mesh of k-points may change the gradient by up to a quarter, or by 0.04 × 10²¹ V/m² where it is small.", "The remaining notes are on the crystal's structure and ground state.", "The magnetic order is undecided, since the runs disagree on how the lowest states rank.", "The ground state's Fermi level lies less than 0.1 eV below a gap of about 0.4 eV, with 2 holes between them for every 15 atoms."]}, "run_times": {"this_property": ["r²SCAN+rVV10 single point with electric field gradients, with its SCF unconverged, 2 runs (15 atoms, 8×8×8 k-mesh, spin-polarised): 15 to 26 min each on 16 vCPUs (Intel Xeon).", "r²SCAN+rVV10 single point with electric field gradients (15 atoms, 8×8×8 k-mesh, spin-polarised): 24 min on 32 vCPUs (Intel Xeon).", "r²SCAN+rVV10 single point with electric field gradients (15 atoms, 6×6×6 k-mesh, spin-polarised): 20 min on 16 vCPUs (Intel Xeon).", "r²SCAN+rVV10 single point (15 atoms, 6×6×6 k-mesh, spin-polarised): 21 min on 16 vCPUs (Intel Xeon).", "Together these used 35 vCPU-hours."]}}